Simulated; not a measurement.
{"formula": "Zr2NiBi", "space_group": "P2_1/m", "property": "electric field gradients and quadrupole couplings", "method": {"name": "r²SCAN", "program": "our DFT code", "known_error": "In our tests on 74 crystals, none a known magnet or with a U, 83 quadrupole couplings lay typically 10% from the measured ones, but small ones can be far off, and in four salts with nearly degenerate d orbitals Fe's Mössbauer splittings were mostly 1.6 to 3 times too large."}, "notes": ["The gradients are for atoms at rest. Vzz is the tensor's principal value of largest size. A coupling is the size of eQVzz/h, for the isotope's tabulated quadrupole moment Q (Stone, IAEA, INDC(NDS)-0833, 2021, and for Bi arXiv:2503.19488). A site's number counts its element's sites in the structure's order. The gradients are calculated with harder PAW data than usual, which can change the gradients at elements other than Bi by about a tenth.", "Spin–orbit coupling is left out, which can move the gradients at and beside Bi. In our tests it moved some heavy elements' by next to nothing, and Bi's in Bi₂Se₃ by over half.", "The gradient at Ni is less sure than the known error says. In our repeats of gradients over 0.3 × 10²¹ V/m² that passed our other checks, our DFT code's and VASP's sizes differed by over a quarter at 17 of 48 sites of Ni and 12 of 44 of Ir, against 4% of all others.", "The gradients are those of the magnetic state, whose order, uneven filling of the orbitals or slight distortion can give a site a gradient or an asymmetry that the structure's symmetry forbids. Where it makes a site's atoms differ, the largest is given. An NQR line leaves out the hyperfine field of that order, which would split it.", "The remaining notes are on the crystal's structure and ground state.", "r²SCAN can give a metal moments that are too large, or that the real one lacks, and can choose the wrong order."], "caution": "Some of these results are doubtful; see the notes after them.", "values": {"sites": {"Zr1": {"Vzz_1e21_V_per_m2": 5.2, "asymmetry": 0.06, "isotope": "91Zr", "quadrupole_coupling_size_MHz": 22.1, "highest_NQR_line_MHz": 6.63}, "Zr2": {"Vzz_1e21_V_per_m2": -2.96, "asymmetry": 0.87, "isotope": "91Zr", "quadrupole_coupling_size_MHz": 12.6, "highest_NQR_line_MHz": 3.41}, "Ni": {"Vzz_1e21_V_per_m2": -4.31, "asymmetry": 0.02, "isotope": "61Ni", "quadrupole_coupling_size_MHz": 16.9, "highest_NQR_line_MHz": 8.44}, "Bi": {"Vzz_1e21_V_per_m2": -9.17, "asymmetry": 0.84, "Vzz_axis": "at 82° to its shortest bond (to Ni)", "isotope": "209Bi", "quadrupole_coupling_size_MHz": 93.6, "highest_NQR_line_MHz": 14.7}}}, "structure": {"cell": {"a": 5.804, "b": 3.855, "c": 7.85, "beta": 108.14}, "sites": [["Zr", "2e", 0.1656, 0.25, 0.4047], ["Zr", "2e", 0.7685, 0.25, 0.9488], ["Ni", "2e", 0.1083, 0.25, 0.7872], ["Bi", "2e", 0.6094, 0.25, 0.2861]], "relaxed_in": "r²SCAN", "starting_structure": "a guess, made by putting other elements into another crystal's structure, and relaxing or resizing it with learned potentials"}, "ground_state": {"method": "r²SCAN", "program": "our DFT code", "energy_above_hull_meV_per_atom": 81, "magnetic_order": "antiferromagnetic", "kind_of_order_is_decided_in_this_method": false}, "notes_on_the_results": {"notes": ["By Löwdin's projections, Bi's p orbital along the axis of Vzz holds 1.31 electrons, and the two across it 1.27 each on average. These counts move charge from anions to cations, so they compare only between sites with like neighbours, and to about 0.03 electron. In our tests an imbalance of under 0.2 electron followed the gradient poorly.", "At Zr1, Zr2 and Ni, a coarser mesh of k-points may change the gradient by up to a quarter, or by 0.04 × 10²¹ V/m² where it is small.", "Where the asymmetry is near 1, Vzz's sign and axis say little.", "The remaining notes are on the crystal's structure and ground state.", "The magnetic order is undecided, since the lowest states are too close to rank with confidence."]}, "run_times": {"this_property": ["Our DFT code, r²SCAN single point with electric field gradients, 2 runs (16 atoms, spin-polarised, 800 eV cutoff): 2.1 min (280 k-points) and 12 min (576 k-points) on 16 vCPUs (AMD EPYC).", "Our DFT code, r²SCAN single point (16 atoms, 294 k-points, spin-polarised): 2.0 min on 16 vCPUs (AMD EPYC).", "Together these used 4.2 vCPU-hours."]}}